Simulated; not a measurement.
{"formula": "LaScO3", "space_group": "Pnma", "property": "an insulator's quasiparticle gap, with spin–orbit coupling", "method": {"name": "G₀W₀ with spin–orbit coupling, starting from the crystal as relaxed in r²SCAN", "program": "dft", "run_in": "G₀W₀ with spin–orbit coupling", "as_run": ["G₀W₀ from r²SCAN, by the DFT code, on the structure that r²SCAN relaxed in the DFT code, with the screening's full dependence on frequency and without phonons. Each band edge is then moved as spin–orbit coupling moves it in r²SCAN. G₀W₀'s gap includes the effect of the self-energy's off-diagonal terms."], "by_quantity": ["band gap, least direct gap: G₀W₀ from r²SCAN, plus r²SCAN's shift by spin–orbit coupling"], "in_general": "One step of many-body perturbation theory corrects the band edges, usually r²SCAN's. With elements beyond Ni, each then moves as spin–orbit coupling moves it in r²SCAN. Excitons and phonons are left out. On 23 heavy-atom crystals it missed measured gaps by 0.2 eV on average and 0.9 at worst, mostly too wide. Beyond those, CsF's was 0.8 too narrow. Those tests extrapolated the basis, where this calculation takes the DFT code's correction for it, and their errors needn't hold where compact d or f levels form a band edge. None of these tests had the self-energy's off-diagonal terms. The DFT code calculates the quasiparticle levels, and r²SCAN's with and without the coupling. Our own scripts extrapolate the first in k-points, apply the DFT code's correction for the incomplete basis and the effect of its off-diagonal terms, interpolate them onto the crystal's denser bands, and add the coupling's effect.", "caveats": ["No parameter was fitted to measurement, but r²SCAN is G₀W₀'s usual start here because it came nearest to measured gaps in tests, which may have included this crystal."]}, "caution": "Some of these results are doubtful; see the notes after them.", "structure": {"cell": {"a": 5.796, "b": 8.097, "c": 5.678}, "sites": [["La", "4c", 0.0438, 0.25, 0.4891], ["Sc", "4a", 0, 0, 0], ["O", "4c", 0.4679, 0.25, 0.598], ["O", "8d", 0.2042, 0.5522, 0.7043]], "relaxed_in": "r²SCAN", "starting_structure": "a measured one from the Crystallography Open Database"}, "values": {"band_gap_by_G₀W₀_plus_r²SCAN's_shift_by_spin–orbit_coupling_in_eV": 6.42, "least_direct_gap_by_G₀W₀_plus_r²SCAN's_shift_by_spin–orbit_coupling_in_eV": 6.42, "excess_of_the_least_direct_gap_over_the_band_gap_by_G₀W₀_plus_r²SCAN's_shift_by_spin–orbit_coupling_in_eV": 0}, "notes_on_the_results": {"notes": ["G₀W₀ from r²SCAN, by the DFT code, on the structure that r²SCAN relaxed in the DFT code, with the screening's full dependence on frequency and without phonons. Each band edge is then moved as spin–orbit coupling moves it in r²SCAN. G₀W₀'s gap includes the effect of the self-energy's off-diagonal terms.", "Band gap in G₀W₀, with spin–orbit coupling: 6.42 eV, direct, at Γ. Other k-points, in another valley or along a flat band, lie so near an edge in energy that whether the gap is direct is too close to tell. Without the coupling the band gap is 6.43 eV. The steps and the error that follow are of that gap.", "In r²SCAN, G₀W₀'s two edge states lie 4.50 eV apart. With bare exact exchange in place of r²SCAN's exchange and correlation they would lie 17.2 eV apart, so screening and the bands' mixing together take back 10.8 eV. The quasiparticles' weights Z are 0.77 at the top and 0.79 at the bottom.", "Convergence: 27 k-points, with the screening and the empty bands cut off at 100 eV, give an unconverged 6.72 eV between the two states that form the edges once the basis is corrected, but before the bands mix. Extrapolating the mesh, from 8 and 27 points, changes that by 0.00 eV. The DFT code's own correction for the incomplete basis, taken from two further runs on that finer mesh, one without it and one with it and with the program's own choice of bands and screening cutoff, changes it by −0.01 eV. The self-energy's off-diagonal terms, which let the bands mix, are from one more run on that mesh, with more bands, and change the gap by −0.28 eV. The numerical error is about ±0.26 eV, mostly from the basis. That error's share from the basis isn't measured for this crystal, but is taken as 40% of the correction, and at least 0.25 eV. That of the mixing is taken as 1% of the gap.", "r²SCAN can mix the empty f levels of La with the d levels, which the off-diagonal terms can undo. The weights Z, the gaps between the same states and any remark on the bands' order are for the states before they mix. The compact f levels of La converge very slowly with the basis in GW, so where they form a band edge, the gap rests on the DFT code's correction for that basis, and may be off by a few tenths of an eV.", "The self-energy's off-diagonal terms, which G₀W₀ usually leaves out, are included here. They change its band gap by −0.28 eV, and that figure may be off by an amount that isn't measured for this crystal."], "on_the_method": {"caveats": ["r²SCAN can mix the empty f levels of La with the d levels, which the off-diagonal terms can undo. The weights Z, the gaps between the same states and any remark on the bands' order are for the states before they mix. The compact f levels of La converge very slowly with the basis in GW, so where they form a band edge, the gap rests on the DFT code's correction for that basis, and may be off by a few tenths of an eV.", "The self-energy's off-diagonal terms, which G₀W₀ usually leaves out, are included here. They change its band gap by −0.28 eV, and that figure may be off by an amount that isn't measured for this crystal.", "The numerical error is about ±0.26 eV, mostly from the basis. That error's share from the basis isn't measured for this crystal, but is taken as 40% of the correction, and at least 0.25 eV. That of the mixing is taken as 1% of the gap."], "uncertainty_of_the_calculation": {"band gap": "0.26 eV"}}}, "run_times": {"this_calculation": ["G₀W₀@r²SCAN quasiparticle energies with their ground state (20 atoms, 8 k-points, 685 bands, 100 eV screening cutoff): 44 s on 4 vCPUs (AMD EPYC).", "G₀W₀@r²SCAN quasiparticle energies with their ground state (20 atoms, 3×3×3 k-mesh, 685 bands, 100 eV screening cutoff): 27 s on 16 vCPUs (AMD EPYC).", "G₀W₀@r²SCAN quasiparticle energies without the basis correction, with their ground state (20 atoms, 3×3×3 k-mesh, 685 bands, 100 eV screening cutoff): 1.8 min on 16 vCPUs (Intel Xeon).", "G₀W₀@r²SCAN quasiparticle energies with the basis correction, with their ground state (20 atoms, 3×3×3 k-mesh, 512 bands, 100 eV screening cutoff): 1.9 min on 16 vCPUs (Intel Xeon).", "G₀W₀@r²SCAN quasiparticle energies with the basis correction and off-diagonal terms, with their ground state (20 atoms, 3×3×3 k-mesh, 623 bands, 100 eV screening cutoff): 8.3 min on 16 vCPUs (Intel Xeon).", "r²SCAN single point with band energies (20 atoms, 36 k-points, bands at 8 k-points): 12 s on 4 vCPUs (AMD EPYC).", "r²SCAN+SOC single point with band energies (20 atoms, 36 k-points, with a search for the band edges over many further k-points): 24 s on 16 vCPUs (AMD EPYC).", "Together these used 3.5 vCPU-hours."]}}